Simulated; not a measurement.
{"formula": "AgAlTe2", "space_group": "I-42d", "property": "point defect", "of": {"defect": "interstitial Ag"}, "method": {"name": "DD-RSH-CAM supercell at one k-point, with the atoms held where r²SCAN+rVV10 left them after a search in PBEsol, and corrected for its size", "program": "VASP 6.6.1, with our DFT code for the band gap and the permittivities, and pydefect 0.10.1 for the correction", "known_error": "This sort of defect wasn't checked systematically, but donors' levels deeper than 0.1 eV were 0.4 eV from measured ones on average, and anion vacancies' 0.2 eV."}, "notes": ["Charges from +3 to −3 were calculated, in a supercell of 48 atoms whose images lie 11.7 Å apart. There, at one mean-value k-point, away from Γ, VASP relaxed 13 defect structures with PBEsol, and then, with r²SCAN+rVV10, the best at each charge that the defect held. A relaxation stops, often at its first step in the second functional, once it is predicted to gain under 4 meV more in the first or 8 meV in the second, and that gain is counted. One that runs out of steps may have up to 50 meV left. The size correction (after Kumagai and Oba) uses a static permittivity of 9.3 to 9.4 by axis.", "VASP then ran DD-RSH-CAM on four of the defect's structures and on the perfect cell, with the atoms held. Those are the states that were stable in r²SCAN or might become so, and the hybrid hasn't tested any other charge. The valence-band top is the perfect cell's highest level, moved by r²SCAN's step from its k-point to the true top, and the gap of 2.5 eV is DD-RSH-CAM's by our DFT code. These values leave out spin–orbit coupling, which narrows the ground state's gap by 0.16 eV. DD-RSH-CAM's share of exact exchange falls from 100% at short range to 13% at long range, which is the inverse of the crystal's electronic permittivity, and is half way between at 0.4 Å.", "Each charge's spin was chosen in PBEsol, at a k-point that splits degenerate levels, so a higher one may be the true one. Only its likeliest places were calculated, so a lower one may have been missed. Only the nearest neighbours are listed, so longer bonds may be left out.", "The remaining notes are on the crystal's structure and ground state.", "r²SCAN+rVV10 puts Cu's and Ag's filled d levels too high, so such a compound's gap is typically 0.6 to 1.1 eV too narrow, and can close.", "With spin–orbit coupling a gap in r²SCAN+rVV10 is usually too narrow, so it needn't be nearer the real one than the gap without."], "caution": "Some of these results are doubtful; see the notes after them.", "structure": {"cell": {"a": 6.344, "c": 12.019}, "sites": [["Ag", "4a", 0, 0, 0], ["Al", "4b", 0, 0, 0.5], ["Te", "8d", 0.2706, 0.25, 0.125]], "relaxed_in": "r²SCAN+rVV10", "starting_structure": "a measured one from the Crystallography Open Database"}, "values": {"host_band_gap_eV": 2.49, "stable_charges": [1, 0, -1], "transition_levels": [{"charges": "+1/0", "above_valence_band_eV": 2.12, "below_conduction_band_eV": 0.37}, {"charges": "0/-1", "above_valence_band_eV": 2.19, "below_conduction_band_eV": 0.3}]}, "ground_state": {"method": "r²SCAN+rVV10", "program": "our DFT code", "energy_above_hull_meV_per_atom": 0, "magnetic_order": "none"}, "notes_on_the_results": {"notes": ["As the Fermi level rises through the gap, the defect's charge goes from +1 to 0, then −1. (+1/0) lies 2.12 eV above the valence-band top and 0.37 eV below the conduction-band bottom. (0/−1) lies 2.19 eV above the valence-band top and 0.30 eV below the conduction-band bottom.", "Counting from the valence-band top, the study from r²SCAN+rVV10's energies, in HSE06's gap of 2.1 eV, has (+1/0) at 1.64 eV; (0/−1) unsettled at 1.95 eV. That puts (+1/0) 0.48 eV below HSE06's conduction-band bottom. That study's energy at a charge of 0 isn't plain r²SCAN's, whose self-interaction tends to spread a carrier. The trapped electron's energy is taken from its orbital, as calculated in the same structure without that carrier. Not all of that study's levels are settled.", "At a charge of +1, it has 2 Ag at 2.77 Å, 2 Al at 2.79 to 2.81 Å and 6 Te at 3.02 to 3.33 Å. At a charge of 0, with one unpaired electron and 33% of the atoms' spin on one Ag, it has 2 Al at 2.73 Å, 2 Ag at 2.74 Å and 5 Te at 3.05 to 3.29 Å. At a charge of −1, it has 2 Al at 2.54 Å, 2 Ag at 2.75 Å and 1 Te at 2.92 Å.", "With self-interaction taken out, the study in r²SCAN traps an electron 0.48 eV from the conduction-band bottom, at a charge of 0. Methods can differ by half an eV or more on such a carrier, even on one structure.", "At a charge of −3 at least one starting structure didn't settle, or rearranged the whole cell, and is left out. Where Ag has a partly filled d or f shell, its levels are less sure, since its structures and spins are r²SCAN's, and a hybrid too can misplace such a shell.", "The charge 0 is stable by only 0.03 eV, which is within this method's error, so it may not be stable at all."]}, "run_times": {"this_property": ["Our DFT code, r²SCAN DFPT permittivity and Born charges with their ground state (8 atoms, 75 k-points, 6×6×6 k-mesh for the density and further k-points of its own for the field's response): 1.7 min on 16 vCPUs (Intel Xeon).", "Our DFT code, RPA@r²SCAN dielectric matrix at one q-point with its ground state (8 atoms, 4 k-points, 1,009 empty bands, 150 eV screening cutoff): 32 s on 16 vCPUs (Intel Xeon).", "Our DFT code, DD-RSH-CAM single point (8 atoms, 75 k-points): 45 s on 16 vCPUs (AMD EPYC).", "Our DFT code, DD-RSH-CAM's screened stand-in single point with band energies (8 atoms, 75 k-points, bands at 4 k-points): 61 s on 16 vCPUs (AMD EPYC).", "Our DFT code, r²SCAN single point, 2 runs (8 atoms): 4 s (36 k-points) and 7 s (147 k-points) on 4 vCPUs (AMD EPYC).", "Our DFT code, r²SCAN single point with band energies, 3 runs (8 atoms): from 6 s (36 k-points, bands at 3 k-points) to 15 s (36 k-points, bands at 49 k-points) on 4 vCPUs (AMD EPYC), summing to 27 s.", "Our DFT code, HSE06 single point with band energies (8 atoms, 75 k-points, bands at 4 k-points): 1.8 min on 16 vCPUs (AMD EPYC).", "Our DFT code, r²SCAN DFPT Γ-point phonons, permittivity and Born charges with their ground state (8 atoms, 75 k-points, 6×6×6 k-mesh for the density and further k-points of its own for the field's response): 60 s on 16 vCPUs (AMD EPYC).", "pydefect, finite-size charge corrections, 22 runs: 2 to 3 s each on 4 vCPUs (Intel Xeon), summing to 47 s.", "Its runs, timed or not, include those on the perfect crystal, and the semilocal search for the defect's structures."]}}